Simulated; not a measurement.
{"formula": "ScCrO3", "space_group": "P2_13", "property": "Bader charges", "method": {"name": "r²SCAN+U (U = 1 eV on Cr), with Bader's analysis of the density", "program": "our DFT code", "known_error": "In our tests on over 100 crystals, our DFT code's and VASP's mean charges of an element differed by 0.01 e in the median, and by about 0.3 e at most, in perchlorates, where our DFT code's match a calculation with all the electrons."}, "notes": ["A Bader charge is not an oxidation state: in a salt it's usually smaller, and in an alloy it also counts how the atoms share the space.", "Our own script averages the atoms' charges, and gives any maximum of the density on a bond between two like atoms of a non-metal or metalloid to those atoms.", "The remaining notes are on the crystal's structure and ground state.", "In our tests on oxides, the gap in r²SCAN with a U missed measured ones by 0.5 eV on average, and was about as often too wide as too narrow.", "r²SCAN+U can choose the wrong magnetic order, or give one to a crystal that really has none."], "caution": "The crystal's structure or ground state is in some doubt; see the notes after the results.", "structure": {"cell": {"a": 6}, "sites": [["Sc", "4a", 0.368, 0.368, 0.368], ["Cr", "4a", 0.0929, 0.0929, 0.0929], ["O", "12b", 0.0211, 0.277, 0.3625]], "relaxed_in": "r²SCAN+U (U = 1 eV on Cr)", "starting_structure": "a calculated one from the Alexandria database"}, "values": {"mean_charges_e": {"Sc": 2.08, "Cr": 1.86, "O": -1.31}, "mean_basin_volumes_Å3": {"Sc": 8.5, "Cr": 8.2, "O": 12.5}}, "ground_state": {"method": "r²SCAN+U", "program": "our DFT code", "energy_above_hull_meV_per_atom": 87, "magnetic_order": "antiferromagnetic"}, "notes_on_the_results": {"notes": ["The remaining notes are on the crystal's structure and ground state.", "Another structure of this formula, one from the Materials Project in space group Pnma, lies 63 meV per atom below the crystal."]}, "run_times": {"this_property": ["Our DFT code, r²SCAN+U single point with Bader charges (20 atoms, 200 k-points, spin-polarised): 55 s on 16 vCPUs (AMD EPYC)."]}}